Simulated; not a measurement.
{"formula": "Tl2AgNp3O12", "space_group": "R-3m", "property": "effective masses", "method": {"name": "r²SCAN without spin–orbit coupling or phonons, as the bare bands' conductivity masses, averaged over each edge's carriers at 300 K", "program": "The DFT code and BoltzTraP2 26.3.1"}, "notes": ["A carrier's mass is the harmonic mean over directions.", "The distance to the next band is the least at one k-point, among the states within 0.1 eV of the edge.", "A density-of-states mass gives the effective density of states at 300 K, and can lie under the conductivity mass where a band isn't parabolic.", "Values are capped at 50 mₑ. A heavier mass is only rough, and the interpolation's noise can make it far too light.", "In reality an actinide's 5f bands are much changed by spin–orbit coupling and by correlation, which are left out, so the figures for any edge that is made of them are only a rough guide.", "Coordinates of k are in the reciprocal axes of the conventional cell.", "The remaining notes are on the crystal's structure and ground state.", "The ground state's two gaps alone don't show whether spin–orbit coupling has inverted the bands.", "Where empty 5f levels set the gap, that in r²SCAN can be far narrower than a hybrid functional's, and we haven't tested it against measurement.", "With spin–orbit coupling a gap in r²SCAN is usually too narrow, unless the bands are inverted, so it needn't be nearer the real one than the gap without."], "caution": "Some of these results are doubtful; see the notes after them.", "structure": {"cell": {"a": 8.021, "c": 16.117}, "sites": [["Tl", "6c", 0, 0, 0.3919], ["Ag", "3a", 0, 0, 0], ["Np", "9d", 0.5, 0, 0.5], ["O", "18h", 0.1267, 0.8733, 0.152], ["O", "18h", 0.1489, 0.8511, 0.7212]], "relaxed_in": "r²SCAN", "starting_structure": "a calculated one from the Alexandria database"}, "values": {"electron_mass_mₑ": 42, "electron_masses_by_direction_mₑ": {"in the ab plane": 31, "along c": "over 50"}, "electron_density_of_states_mass_mₑ": 18, "effective_density_of_conduction_states_at_300_K_per_cm3": 2e+21, "conduction_bottom_at": "zone-boundary point k = (0, 0, 1.5)", "distance_to_the_next_conduction_band_eV": 0.01, "hole_mass_mₑ": 3.6, "hole_masses_by_direction_mₑ": {"in the ab plane": 3.4, "along c": 3.9}, "hole_density_of_states_mass_mₑ": 4.8, "effective_density_of_valence_states_at_300_K_per_cm3": 2.7e+20, "valence_top_at": "near k = (0, 0, 0.43)", "distance_to_the_next_valence_band_eV": 0.39}, "ground_state": {"method": "r²SCAN", "program": "dft", "energy_above_hull_meV_per_atom": 80, "magnetic_order": "none"}, "notes_on_the_results": {"notes": ["Electrons, whose edge lies at the zone-boundary point k = (0, 0, 1.5): 30.9 mₑ in the ab plane and 150 along c, with a harmonic mean of 42.1. Their density-of-states mass, with all bands and valleys, is 18.2 mₑ. At the edge's own wavevector, the next band lies 0.08 eV higher. Among the states within 0.1 eV of the edge, that vertical distance falls to about 0.01 eV.", "HSE06 puts the conduction bottom near k = (0, 0, 0.47), so the electrons' masses may differ from these.", "The gap of these bands, 0.92 eV, is well under HSE06's with spin–orbit coupling, 1.98, so their edges may be other states than the real ones, or have other shapes."], "on_the_method": {"known_error": "We have no test on bands as narrow as its electrons' and holes', whose masses depend strongly on the functional, and whose real carriers often hop as small polarons."}}, "run_times": {"this_property": ["r²SCAN single point with band energies, 2 runs (18 atoms, 80 k-points): 41 s (bands at 14 k-points) and 51 s (bands at 26 k-points) on 4 vCPUs (Intel Xeon).", "r²SCAN single point with band energies, 3 runs (18 atoms, 80 k-points): from 15 s (bands at 170 k-points) to 49 s (bands at 320 k-points) on 16 vCPUs, summing to 1.9 min.", "BoltzTraP2, band interpolation and Boltzmann transport (18 atoms, 6 bands, 170 irreducible k-points): 5 s on 4 vCPUs (AMD EPYC).", "Together these used 36 vCPU-minutes."]}}